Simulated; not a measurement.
{"material": "amorphous SiO₂/largely crystalline HfO₂ with an oxide layer of Li, at 10.9×10¹⁴ cations/cm²", "family": "thinner and thicker dipole layers between amorphous silica and largely crystalline hafnia", "design": {"dopant": "Li", "codopant": null, "share": 50, "cations": 12}, "added_cations_1e14_per_cm2": {"Li": 10.88}, "method": "Learned potentials made this structure. NEP89 quenched the two films, and PET-MAD relaxed them, and then, with every mass set to 25 u, melted the middle of the stack at 5000 K, held it at 3200 K for 4.5 ps, cooled it to 1400 K in 9 ps and then to 100 K, and relaxed it. r²SCAN at 500 eV (PAW, Γ point, dipole correction) then relaxed it for up to 12 steps, towards 0.12 eV/Å. Atoms tagged 0 stayed where the potentials put them, and those tagged 2 moved as one body. The undoped stacks' and crystalline oxides' values were calculated beforehand in the DFT code, with the same PAW files. A threshold shift is the vacuum step of a blank, which is the same stack with a layer of HfO₂, less this stack's. The blank's layer has as many cations as this one. What HSE06 adds to the blank is taken from a blank with eight. No cell was tested for whether bonds still join the silica to the hafnia.", "check_against_measurements": "At this dose the method failed its check. With La, Al and Y, mean shifts from the blank were 0.37 V off, where predicting no shift gives 0.29, though the three came out in the measured order. From the stack with no layer, which wasn't the check's zero, they were 0.20 V off. The measured values were interpolated or scaled from other doses, and the other elements and quantities are unchecked at this one. No measured shift was compared for Li.", "limits": "There is no silicon channel, gate metal or fixed charge, and the layer was put at the interface by hand. The potentials have no explicit long-range electrostatics. PET-MAD's energies favour large dipoles more than r²SCAN's do, so it probably exaggerates differences between layers. The slab's free faces can set its gap. The melt's height is fixed by an assumed volume for each oxide, which the added thickness mostly repeats.", "note": "This is one small glass. Its step scatters from glass to glass by 0.6 to 1.2 V, depending on the layer, so only the mean of many is a prediction. A state's shares are as the DFT code divides it among the atoms, and another division would give other shares.", "zero_of_the_shifts": "The blank only adds HfO₂ to HfO₂, which should shift nothing, yet its vacuum step lies 0.41 ± 0.05 V from that of the stack with no layer, for an unknown cause. So the zero of these shifts is unsure by about that much, and those from the blank were mostly more negative than the measured ones.", "threshold_shift_of_all_cells_V": {"mean": -1.073, "standard_error": 0.085, "cells": 125, "mean_from_the_stack_with_no_layer": -0.671}, "r2SCAN": {"vacuum_step_hafnia_less_silica_eV": 1.228, "slab_gap_eV": 2.804, "highest_filled_state_shares": {"O": 0.93, "Si": 0.01, "Hf": 0.04, "Li": 0.03}, "lowest_empty_state_shares": {"O": 0.58, "Si": 0.39, "Hf": 0.0, "Li": 0.03}, "threshold_shift_V": -2.24, "largest_force_left_eV_per_angstrom": 0.188, "dopants": {"Li": {"effective_coordination_number": 2.9, "oxygen_bond_angstrom": 1.939, "share_of_its_oxygens_on_Si": 0.86, "share_of_its_oxygens_on_Hf": 0.33}}, "Si_O_Si_bridges": 39, "oxygens_on_one_Si": 18, "O_O_bonds": 0}, "structure_from_the_learned_potentials": {"cell_angstrom": [10.5, 10.5, 28.0], "elements": "O O Si O O O O O O Si Si O Si Si Si O O O Si O O O Si O O O Si Si O O Si O O O Si O Si O O Si O O O O O Si O Si O Si Si O O Si Si Si O O O O O Si O O O O Si Si O O O O Hf O O Hf Hf O O Hf O O O Hf O O O O O O O O O Hf O O O Hf Hf O O Hf O Hf O O Hf O Hf O Hf O O O Hf O Hf Hf O O O O O Hf Hf O Hf Hf Hf Hf O O O O O O Hf O O O O Hf O O Li Li Li O Li Li O O O Li O Li Li Li Li O Li Li", "tags": "011110111000001011111011111000010110111000100010011000110110111011010101211221211111222112112222112221111222212121111222221121121111112211222222111111111111111111", "positions_angstrom": [[4.499, 5.243, 8.13], [1.762, 2.332, 9.857], [7.11, 3.542, 14.439], [8.592, 7.142, 15.288], [4.241, 8.659, 12.15], [5.368, 9.921, 7.96], [6.701, 4.339, 13.004], [8.093, 8.679, 9.792], [9.904, 3.548, 9.518], [0.792, 3.009, 8.781], [7.914, 2.068, 6.507], [8.447, 5.785, 8.64], [2.76, 0.124, 5.766], [0.438, 2.083, 5.996], [9.408, 5.069, 9.882], [2.792, 8.955, 5.353], [1.716, 3.926, 11.975], [0.039, 6.129, 10.303], [1.906, 4.961, 13.227], [8.4, 5.005, 11.132], [1.931, 7.704, 11.142], [0.823, 3.657, 5.612], [3.48, 8.112, 10.881], [6.143, 0.797, 9.95], [9.922, 8.291, 11.771], [8.312, 0.101, 11.599], [1.438, 2.298, 14.802], [3.788, 9.513, 8.154], [1.086, 4.467, 8.062], [6.609, 2.054, 5.501], [2.963, 7.455, 6.184], [4.256, 6.841, 10.18], [4.731, 3.863, 5.876], [5.846, 0.617, 12.462], [4.55, 5.298, 9.766], [4.02, 1.155, 5.348], [2.714, 3.057, 11.049], [3.292, 5.688, 13.407], [6.001, 4.897, 10.412], [8.201, 5.135, 7.183], [9.337, 1.757, 5.753], [6.716, 5.608, 6.614], [3.004, 1.573, 14.678], [8.079, 3.522, 7.211], [2.84, 0.066, 7.385], [6.01, 0.874, 8.376], [7.337, 2.593, 11.181], [5.057, 2.26, 6.034], [9.622, 5.495, 6.413], [9.157, 9.405, 10.757], [6.958, 1.013, 11.415], [3.342, 8.028, 7.661], [1.396, 0.926, 5.306], [5.08, 5.308, 6.601], [3.413, 0.122, 15.349], [7.048, 4.15, 11.464], [7.493, 1.018, 7.697], [1.035, 2.375, 16.391], [8.443, 4.306, 15.084], [1.676, 6.366, 6.2], [3.498, 4.204, 10.208], [7.055, 6.804, 15.651], [10.213, 10.148, 9.795], [4.261, 6.503, 5.803], [3.434, 9.435, 9.768], [0.664, 6.107, 12.921], [0.707, 5.04, 6.55], [0.499, 7.079, 11.574], [0.707, 1.94, 7.578], [3.565, 1.921, 11.695], [5.08, 1.998, 7.647], [5.833, 6.752, 14.668], [8.931, 4.885, 21.155], [5.333, 10.429, 18.999], [7.108, 0.037, 17.056], [3.68, 2.298, 22.26], [7.18, 2.299, 22.262], [1.622, 3.957, 14.527], [5.429, 6.247, 22.636], [1.826, 9.081, 17.298], [1.956, 10.374, 18.996], [5.444, 7.787, 18.802], [0.109, 10.287, 17.071], [8.994, 8.946, 16.533], [0.176, 9.022, 20.879], [8.932, 3.443, 22.684], [3.679, 9.021, 20.876], [8.792, 5.19, 18.932], [5.703, 3.808, 15.259], [3.683, 6.299, 20.677], [8.93, 9.971, 14.941], [0.296, 7.807, 16.792], [7.174, 9.02, 20.877], [8.924, 10.134, 21.162], [7.177, 6.301, 20.677], [8.925, 0.999, 22.635], [0.188, 5.018, 17.072], [0.134, 6.558, 18.478], [5.427, 10.137, 21.165], [7.184, 3.771, 20.869], [1.928, 3.44, 22.678], [0.206, 1.144, 18.534], [1.95, 5.165, 19.022], [5.376, 3.906, 17.33], [8.896, 7.718, 18.519], [0.18, 6.301, 20.675], [5.432, 4.887, 21.154], [5.428, 1.002, 22.641], [0.176, 7.544, 22.265], [5.454, 5.21, 18.986], [3.678, 7.545, 22.265], [3.652, 5.295, 17.006], [8.924, 8.689, 22.689], [9.268, 2.499, 18.242], [8.803, 4.132, 17.129], [1.863, 7.638, 18.788], [7.158, 6.729, 18.662], [0.178, 2.298, 22.259], [1.927, 6.245, 22.631], [3.682, 3.769, 20.867], [1.928, 0.998, 22.632], [0.176, 1.05, 20.676], [8.93, 0.1, 19.104], [7.314, 1.35, 18.533], [7.174, 7.545, 22.266], [7.482, 2.026, 14.196], [2.015, 3.945, 17.374], [1.927, 10.132, 21.16], [5.342, 9.322, 17.315], [3.681, 6.629, 18.539], [3.578, 0.196, 17.021], [5.452, 2.432, 18.84], [3.707, 2.812, 17.097], [3.678, 8.112, 17.076], [3.685, 1.05, 20.678], [1.927, 8.688, 22.688], [3.671, 1.439, 18.644], [1.865, 2.479, 18.827], [7.175, 1.051, 20.679], [0.18, 3.77, 20.865], [5.425, 8.692, 22.694], [1.931, 4.884, 21.154], [8.928, 6.247, 22.633], [5.43, 3.445, 22.68], [9.588, 5.823, 14.432], [7.205, 0.508, 15.18], [5.472, 9.533, 13.334], [2.146, 9.626, 15.252], [8.813, 9.931, 8.497], [4.576, 1.862, 13.305], [6.909, 8.066, 16.758], [7.062, 5.604, 16.893], [4.902, 10.045, 15.072], [9.094, 1.117, 13.799], [0.429, 1.478, 13.93], [4.62, 5.246, 14.691], [4.375, 0.251, 11.322], [0.364, 10.258, 14.715], [7.347, 7.076, 9.793], [7.168, 2.928, 17.188], [4.323, 7.24, 13.522], [1.369, 0.286, 9.926]]}, "structure_after_r2SCAN": {"cell_angstrom": [10.5, 10.5, 28.0], "elements": "O O Si O O O O O O Si Si O Si Si Si O O O Si O O O Si O O O Si Si O O Si O O O Si O Si O O Si O O O O O Si O Si O Si Si O O Si Si Si O O O O O Si O O O O Si Si O O O O Hf O O Hf Hf O O Hf O O O Hf O O O O O O O O O Hf O O O Hf Hf O O Hf O Hf O O Hf O Hf O Hf O O O Hf O Hf Hf O O O O O Hf Hf O Hf Hf Hf Hf O O O O O O Hf O O O O Hf O O Li Li Li O Li Li O O O Li O Li Li Li Li O Li Li", "tags": "011110111000001011111011111000010110111000100010011000110110111011010101211221211111222112112222112221111222212121111222221121121111112211222222111111111111111111", "positions_angstrom": [[4.499, 5.243, 8.13], [1.782, 2.44, 9.903], [6.533, 4.152, 14.403], [8.095, 7.799, 15.174], [3.907, 8.865, 12.162], [5.368, 9.921, 7.96], [6.33, 4.807, 12.837], [8.123, 8.95, 9.438], [9.883, 3.544, 9.495], [0.792, 3.009, 8.781], [7.914, 2.068, 6.507], [8.447, 5.785, 8.64], [2.76, 0.124, 5.766], [0.438, 2.083, 5.996], [9.362, 5.047, 9.888], [2.792, 8.955, 5.353], [1.648, 4.078, 12.06], [-0.045, 6.179, 10.178], [1.649, 5.314, 13.155], [8.364, 4.989, 11.139], [1.789, 7.812, 10.891], [0.823, 3.657, 5.612], [3.357, 8.2, 10.849], [6.069, 0.946, 9.937], [9.793, 8.47, 11.484], [8.318, 0.291, 11.333], [0.775, 2.944, 14.745], [3.788, 9.513, 8.154], [1.086, 4.467, 8.062], [6.609, 2.054, 5.501], [2.963, 7.455, 6.184], [4.228, 6.957, 10.188], [4.731, 3.863, 5.876], [5.906, 0.508, 12.454], [4.508, 5.405, 9.757], [4.02, 1.155, 5.348], [2.675, 3.208, 11.148], [2.988, 6.131, 13.249], [5.997, 4.971, 10.246], [8.201, 5.135, 7.183], [9.337, 1.757, 5.753], [6.716, 5.608, 6.614], [2.281, 2.255, 14.541], [8.079, 3.522, 7.211], [2.84, 0.066, 7.385], [6.01, 0.874, 8.376], [7.141, 2.709, 11.36], [5.057, 2.26, 6.034], [9.622, 5.495, 6.413], [9.145, 9.64, 10.482], [6.902, 1.082, 11.375], [3.342, 8.028, 7.661], [1.396, 0.926, 5.306], [5.08, 5.308, 6.601], [2.777, 0.819, 15.097], [6.915, 4.298, 11.435], [7.493, 1.018, 7.697], [0.306, 3.064, 16.318], [7.924, 4.833, 14.963], [1.676, 6.366, 6.2], [3.443, 4.375, 10.306], [6.527, 7.58, 15.45], [10.279, 10.353, 9.59], [4.261, 6.503, 5.803], [3.389, 9.508, 9.731], [0.423, 6.39, 12.743], [0.707, 5.04, 6.55], [0.351, 7.248, 11.36], [0.707, 1.94, 7.578], [3.578, 2.097, 11.791], [5.08, 1.998, 7.647], [5.432, 7.599, 14.31], [8.25, 5.784, 20.937], [4.661, 11.294, 18.79], [6.38, 0.861, 16.837], [2.999, 3.198, 22.042], [6.499, 3.198, 22.044], [1.095, 4.595, 14.537], [4.748, 7.147, 22.417], [1.211, 9.885, 17.098], [1.314, 11.242, 18.754], [4.819, 8.654, 18.592], [-0.53, 11.026, 16.897], [8.452, 9.663, 16.358], [-0.505, 9.921, 20.661], [8.251, 4.342, 22.466], [2.998, 9.92, 20.658], [8.144, 6.052, 18.746], [5.145, 4.687, 15.054], [3.002, 7.198, 20.459], [8.299, 10.656, 14.742], [-0.268, 8.551, 16.56], [6.493, 9.919, 20.659], [8.243, 11.033, 20.944], [6.496, 7.2, 20.459], [8.244, 1.898, 22.417], [-0.496, 5.82, 16.805], [-0.486, 7.365, 18.269], [4.746, 11.037, 20.947], [6.503, 4.67, 20.651], [1.248, 4.34, 22.46], [-0.451, 1.971, 18.302], [1.231, 6.027, 18.783], [4.664, 4.742, 17.095], [8.262, 8.542, 18.276], [-0.501, 7.201, 20.457], [4.751, 5.786, 20.936], [4.747, 1.902, 22.423], [-0.505, 8.444, 22.047], [4.804, 6.083, 18.746], [2.997, 8.444, 22.047], [2.956, 6.095, 16.854], [8.242, 9.588, 22.471], [8.58, 3.322, 18.122], [8.134, 4.906, 17.027], [1.219, 8.502, 18.603], [6.504, 7.564, 18.446], [-0.503, 3.197, 22.041], [1.246, 7.145, 22.413], [3.001, 4.669, 20.649], [1.247, 1.898, 22.414], [-0.505, 1.95, 20.458], [8.247, 0.932, 18.866], [6.606, 2.164, 18.32], [6.493, 8.444, 22.048], [6.609, 2.579, 14.208], [1.334, 4.754, 17.158], [1.246, 11.032, 20.942], [4.714, 10.137, 17.141], [3.033, 7.46, 18.332], [2.954, 0.936, 16.772], [4.736, 3.299, 18.612], [3.014, 3.607, 16.831], [3.055, 8.881, 16.844], [3.004, 1.95, 20.46], [1.246, 9.587, 22.47], [2.988, 2.269, 18.403], [1.21, 3.344, 18.642], [6.494, 1.95, 20.46], [-0.501, 4.67, 20.647], [4.744, 9.591, 22.476], [1.25, 5.784, 20.936], [8.247, 7.147, 22.415], [4.749, 4.344, 22.462], [9.292, 6.397, 14.696], [6.505, 0.911, 14.928], [5.306, 9.421, 13.373], [1.529, 10.291, 14.996], [8.974, 10.098, 8.216], [4.892, 1.914, 13.353], [6.29, 8.873, 16.485], [6.426, 6.404, 16.673], [4.272, 10.812, 14.736], [8.43, 1.961, 14.088], [-0.284, 2.224, 13.839], [4.736, 5.888, 13.698], [4.216, 0.316, 11.576], [-0.259, 10.884, 14.284], [7.482, 7.309, 9.539], [6.48, 3.75, 17.011], [3.456, 7.884, 13.8], [1.484, 0.338, 9.87]]}, "run_times": ["melt and quench of 2 cells with the learned potential PET-MAD, 64 runs (162 atoms): 2,382 to 5,534 s each on 4 vCPUs (AMD EPYC, Intel Xeon).", "r²SCAN relaxation, 125 runs (162 atoms): 84 to 815 s each on 16 vCPUs (AMD EPYC, Intel Xeon).", "HSE06 single point, 4 runs (162 atoms): 413 to 590 s each on 16 vCPUs (AMD EPYC)."]}